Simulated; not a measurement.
{"formula": "Sr2ZnPdO5", "space_group": "Cmc2_1", "property": "point defect", "of": {"defect": "N on O's site", "site": ["O", "4a", 0, 0.2745, 0.0289]}, "method": {"name": "HSE06 supercell at one k-point, with the atoms held where r²SCAN left them after a search in PBEsol, and corrected for its size", "program": "VASP 6.6.1, with our DFT code for the band gap and the permittivities, our DFT code for the search for higher spins, and pydefect 0.10.1 for the correction"}, "notes": ["Charges from +1 to −1 were calculated, in a supercell of 90 atoms whose images lie 10.3 Å apart. There, at one mean-value k-point, away from Γ, VASP relaxed ten defect structures with PBEsol, and then, with r²SCAN, the best at each charge that the defect held. A relaxation stops, often at its first step in the second functional, once it is predicted to gain under 4 meV more in the first or 8 meV in the second, and that gain is counted. One that runs out of steps may have up to 50 meV left. The size correction (after Kumagai and Oba) uses a static permittivity of 12.5 to 17.6 by axis. Of three sites it is on the one that is lowest at a charge of −1, by 0.59 and 1.23 eV in PBEsol. Its other charges were started only there, and on another site its levels may differ. Of the five sites that O has, only three were calculated.", "Only the nearest neighbours are listed, so longer bonds may be left out.", "The remaining notes are on the crystal's structure and ground state.", "The gap of an oxide of Zn, Cd, In or tetravalent Sn in r²SCAN is often half the real one."], "caution": "Some of these results are doubtful; see the notes after them.", "values": {"host_band_gap_eV": 1.92, "stable_charges": null, "transition_levels": [{"charges": "0/-1", "above_valence_band_eV": 1.54, "below_conduction_band_eV": 0.38}]}, "structure": {"cell": {"a": 3.28, "b": 14.184, "c": 10.296}, "sites": [["Sr", "4a", 0, 0.0998, 0], ["Sr", "4a", 0, 0.1297, 0.3717], ["Zn", "4a", 0, 0.4496, 0.2193], ["Pd", "4a", 0, 0.2174, 0.6521], ["O", "4a", 0, 0.0723, 0.6232], ["O", "4a", 0, 0.2745, 0.0289], ["O", "4a", 0, 0.2989, 0.2735], ["O", "4a", 0, 0.358, 0.678], ["O", "4a", 0, 0.4989, 0.3881]], "relaxed_in": "r²SCAN", "starting_structure": "a calculated one from the Alexandria database"}, "ground_state": {"method": "r²SCAN", "program": "our DFT code", "energy_above_hull_meV_per_atom": 63, "magnetic_order": "none"}, "notes_on_the_results": {"notes": ["VASP then ran HSE06 on three of the defect's structures and on the perfect cell, with the atoms held. Those are the states that were stable in r²SCAN or might become so, and the hybrid hasn't tested any other charge. The valence-band top is the perfect cell's highest level, moved by r²SCAN's step from its k-point to the true top, and the gap of 1.9 eV is HSE06's by our DFT code.", "The level (0/−1) lies 1.54 eV above the valence-band top and 0.38 eV below the conduction-band bottom.", "At a charge of −1, it has 2 Pd at 2.05 Å and 3 Sr at 2.55 to 2.66 Å, where O had 2 Pd at 2.08 Å and 3 Sr at 2.50 to 2.68 Å. At a charge of 0, with one unpaired electron and 80% of the atoms' spin on one N, it has 2 Pd at 2.01 Å and 3 Sr at 2.63 to 2.76 Å, where O had 2 Pd at 2.08 Å and 3 Sr at 2.50 to 2.68 Å.", "Where a closed shell's last filled and first empty orbitals lay close in energy and were at least partly localised, our DFT code relaxed it in r²SCAN both without spin and as a triplet. For the charge of −1, where they lay 0.25 eV apart, the triplet puts an electron into the conduction band, and so isn't counted as a state of the defect; its total energy is 0.11 eV higher than the closed shell's. With the true, wider gap the defect might hold such a triplet, so the spin at −1 is unsure in r²SCAN. Our DFT code then ran HSE06 on both spins, each held at its own structure in r²SCAN. In HSE06 the triplet at −1 is 0.15 eV higher than the closed shell. That is too near for HSE06 to settle the spin. At the closed shell's structure instead, the triplet lies 0.56 eV higher than the closed shell. No state with opposed spins and no net moment was sought.", "Not every starting structure settled in the search for a distortion that traps a hole at a charge of −1, so a lower state at a charge of 0 may have been missed.", "In the study in r²SCAN, the last electron at a charge of −1 is bound hardly more deeply, if at all, than one that traps itself in the perfect crystal, which gains perhaps 0.32 eV with its self-interaction avoided. So it may belong or pass to the host, and that charge may not be stable.", "With two or more holes, this defect may have a lower structure than the search found, since the atoms around it can then bond or move in more ways than were tried. So the values that this is likeliest to change aren't given, and the others are for the structures that were found."], "on_the_method": {"known_error": "Only two deep acceptors' levels were checked, which were 0.06 and 0.13 eV deeper than measured."}}, "run_times": {"this_property": ["Our DFT code, r²SCAN single point (18 atoms, 81 k-points): 49 s on 4 vCPUs (Intel Xeon).", "Our DFT code, HSE06 single point with band energies (18 atoms, 80 k-points, bands at 4 k-points): 2.2 min on 16 vCPUs (AMD EPYC).", "Our DFT code, r²SCAN single point with band energies (18 atoms, 80 k-points, bands at 4 k-points): 23 s on 4 vCPUs (Intel Xeon).", "Our DFT code, r²SCAN DFPT Γ-point phonons, permittivity and Born charges with their ground state (18 atoms, 120 k-points, further k-points of its own for the field's response): 76 s on 16 vCPUs (AMD EPYC).", "pydefect, finite-size charge corrections, 15 runs: 2 to 3 s each on 4 vCPUs, summing to 34 s.", "Our DFT code, r²SCAN relaxation of a supercell's atoms, to compare its spins, 2 runs (90 atoms, 1 k-point): 48 s (2 steps) and 3.7 min (spin-polarised, 6 steps) on 4 vCPUs (AMD EPYC).", "Our DFT code, HSE06 single point of a supercell, to compare its spins, 3 runs (90 atoms, 1 k-point): from 13 min to 29 min (spin-polarised) on 4 vCPUs (Intel Xeon), summing to 67 min.", "Its runs, timed or not, include those on the perfect crystal, and the semilocal search for the defect's structures."]}}